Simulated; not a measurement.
{"film": "amorphous Ga₂O₃", "defect": "one H in an oxygen vacancy", "method": "Plane-wave PAW DFT in VASP 6.6.1, with the potentials In_d, Ga_d_GW, Zn, O and H, at 450 eV, in a periodic amorphous cell of about 72 metal atoms, made self-consistent at the one k-point (¼, ¼, ¼). Each run begins with a rough one in PBEsol, which in a charged cell gives a BRMIX warning, as it starts from neutral atoms. Every run is a single point at a structure that r²SCAN relaxed in our DFT code, in a cell that a learned potential had quenched. A defect's structure is a minimum from a search about one site. It needn't be the lowest there, nor its charge the stable one. The cell has one defect for about 100 O, and a uniform background cancels any charge. Its O are matched to the perfect film's by the least movement, which also names any vacant site, and a distance from the defect is from the nearest of that site and its H. r²SCAN and LAK are meta-GGAs, and HSE06 is a screened hybrid. A shift is a core electron's binding energy, as XPS sees it, less its element's mean in the perfect cell. An initial-state shift has no hole, and is that of the depth of r²SCAN's 1s level, for the metals too. A shift with the hole comes from the cost in total energy of taking an electron from one atom's O 1s, In 3d, Ga 2p or Zn 2p shell and out of the cell, while the valence electrons relax, without spin, and the atoms and the other core electrons are held. That cost less the 1s level's depth is set against its mean over eight O, or two atoms of that metal, drawn at random from the perfect cell, and the difference is added to the initial-state shift. A defect's cell is aligned with the perfect one on the levels of the half of the atoms that lie furthest from the defect. The atoms described are any hydroxyl's O, the nearest metal to any H on metal and, where electrons are trapped, the nearby metal or pair of metals whose spheres gain most s electrons in r²SCAN. Beside an H, those must also match the metals that hold the electrons in our DFT code. If that leaves no O or no metal, the most changed one is added, which is that within 4 Å whose 1s level the defect moves most, up or down. In, Ga and Zn count as bonded to O within 2.65, 2.35 and 2.5 Å, and to H within 2.45, 2.2 and 2.25, and H to O within 1.3.", "film's_making": "The film is modelled by 8 cubic, periodic and stoichiometric cells of 180 atoms, with no surface and no hydrogen of their own. A learned potential cooled each from a melt, at 10 K/ps from 1,900 to 700 K, at no pressure. r²SCAN relaxed the cells to zero pressure, though a cube keeps a shear stress of about 1 GPa, and aged them: it put a vacancy (neutral, and +2) or a proton at each O, or a hydride beside each metal atom, relaxed, undid that and relaxed again, and kept any form that was over 0.04 eV lower with no O–O or metal–metal bond. A wider search can still find lower ones. A sputtered or ALD film isn't made so, and its structure may differ.", "known_errors": "An initial-state shift can have the wrong sign beside a defect: in our first 450 or so defects, r²SCAN's hole added 0.4 to 1.0 eV at a hydroxyl, and took 0.3 to 1.0 eV from a metal with trapped electrons, 0.2 ± 0.1 from a hydride's metal and 0.1 ± 0.2 from an O beside a vacancy. Beside a charged defect that was alone, with no free carriers, the shifts would be roughly 0.2 eV higher for each positive charge and lower for each negative one, which can be 100% of them, and that isn't added. The few drawn atoms leave the zero of the shifts with a hole unsure by about 0.04 eV, or 8% of a shift of 0.5 eV. In five defects' cells, a cutoff of 600 eV or four k-points moved r²SCAN's shifts by at most 0.01 eV, or 2% of their mean size. Between gases, such shifts were within about 5% of those of PySCF with all electrons, though each metal had only two or three gases. No larger cell was tried, and no second code has repeated a film.", "lab_check": "Against hydroxyls' measured O 1s shifts in eight crystalline hydroxides and oxyhydroxides, r²SCAN's were 14% (0.16 eV) off on average, mostly too small, which passes our bar of 25%. LAK's and HSE06's were 12% off. In amorphous InGaZnO₄, ZnGa₂O₄ and ZnAl₂O₄, seven separations of O 1s from a metal's line, less the same in that metal's own oxide, were 92% (0.23 eV) off in r²SCAN, which misses that bar, though the sources themselves scatter by 0.1 to 0.3 eV. The shifts of metal–metal bonds in GaSe and InSe had the right sign and were 33% too small, but are too few for a test. No shift at a vacancy or a hydride was checked.", "series": "XPS shifts: single H atoms in oxygen vacancies in amorphous Ga₂O₃", "cell": {"name": "cell 1, site 178", "atoms_with_no_defect": "Ga72 O108", "side_Å": 12.95, "film's_density_g/cm³": 5.26}, "charge": "−1", "hydrogen_is": "H on metal", "metals_about_the_vacant_site_in_the_perfect_film": "Ga3", "atoms_within_4_Å_of_the_defect_or_described_below,_by_their_numbers_in_this_cell,_xyz_in_Å": "the vacant site: -0.37 0.91 -1.19; H 179: 0.00 0.00 0.00; Ga 6: -0.24 -0.35 -2.00; Ga 58: 1.05 1.03 0.50; Ga 31: -1.70 1.62 -2.02; O 94: 2.55 0.04 -0.02; O 177: -1.13 1.87 1.32; O 173: -0.89 3.31 -2.08; O 157: -0.71 -2.07 -1.49; O 116: 1.07 2.86 -0.08; O 114: 1.30 1.07 2.35; O 140: -3.08 1.99 -0.82; Ga 17: 0.99 3.40 -1.97; O 95: 1.42 -1.31 -2.25; O 137: -0.12 0.08 -4.06; O 141: 2.11 2.06 -2.90; O 170: -2.84 0.86 -3.40; Ga 40: -2.50 2.82 0.73; Ga 12: 3.02 -0.86 -1.59; Ga 35: -0.18 2.08 2.85; Ga 49: 0.90 -3.10 -1.64; Ga 0: 1.45 1.09 -4.36; Ga 39: -2.17 -2.96 -0.98; O 139: -2.71 -2.56 0.78; O 136: -3.46 -1.42 -1.32", "about_this_form": ["Its H is bonded as at charge +1, and metals nearby trap the two further electrons. Except in Ga-rich films with no In, such forms nearly always lie over their site's form at +1 in HSE06, even with the Fermi level at the conduction edge.", "The film doesn't go back once this defect is undone, so its changes include a lasting rearrangement."], "atoms": [{"line": "O 1s of atom 177", "is": "the most changed O within 4 Å", "neighbours_(and_how_many_O_each_metal_has)": "Ga at 1.76 Å (4 O), Ga at 1.81 Å (4 O)", "from_the_defect_Å": 2.56, "in_the_perfect_film": "Ga at 1.80 Å (4 O), Ga at 1.88 Å (5 O), Ga at 2.02 Å (5 O)", "moved_from_there_Å": 0.08, "initial-state_shift_in_r²SCAN_eV": -0.83, "of_which_the_change_from_the_perfect_film_eV": -0.69, "shift_with_the_hole_eV": {"r²SCAN": -0.87, "LAK": -0.85, "HSE06": -0.88}}, {"line": "Ga 2p of atom 58", "is": "the nearest metal to an H on metal", "neighbours": "O at 1.87, 1.87 and 1.92 Å; H at 1.56 Å; nearest metal Ga at 2.85 Å", "from_the_defect_Å": 1.56, "in_the_perfect_film": "O at 1.89, 1.92, 1.93, 1.94 and 2.02 Å; nearest metal Ga at 2.79 Å", "moved_from_there_Å": 0.53, "initial-state_shift_in_r²SCAN_eV": -0.19, "of_which_the_change_from_the_perfect_film_eV": -0.08, "shift_with_the_hole_eV": {"r²SCAN": -0.39, "LAK": -0.39, "HSE06": -0.44}}, {"line": "Ga 2p of atom 6", "is": "a metal with a share of the trapped electrons", "neighbours": "O at 1.86, 1.93 and 2.11 Å; H at 2.04 Å; nearest metal Ga at 2.44 Å", "from_the_defect_Å": 1.5, "in_the_perfect_film": "O at 1.85, 1.88, 1.90, 2.00 and 2.02 Å; nearest metal Ga at 2.77 Å", "moved_from_there_Å": 0.88, "s_electrons_gained_in_r²SCAN": 0.17, "initial-state_shift_in_r²SCAN_eV": 0.1, "of_which_the_change_from_the_perfect_film_eV": 0.21, "shift_with_the_hole_eV": {"r²SCAN": -0.36, "LAK": -0.38, "HSE06": -0.4}}, {"line": "Ga 2p of atom 31", "is": "a metal with a share of the trapped electrons", "neighbours": "O at 1.87, 1.88 and 1.95 Å; nearest metal Ga at 2.44 Å", "from_the_defect_Å": 1.71, "in_the_perfect_film": "O at 1.83, 1.84, 1.85 and 1.87 Å; nearest metal Ga at 3.07 Å", "moved_from_there_Å": 0.23, "s_electrons_gained_in_r²SCAN": 0.1, "initial-state_shift_in_r²SCAN_eV": -0.08, "of_which_the_change_from_the_perfect_film_eV": -0.12, "shift_with_the_hole_eV": {"r²SCAN": -0.51, "LAK": -0.55, "HSE06": -0.55}}], "other_atoms_within_4_Å": {"columns": "the atom (and its neighbours), its distance from the defect in Å, its initial-state shift in r²SCAN, and the change in that from the perfect film, in eV", "rows": ["O 94 (Ga3) 2.55 -0.52 -0.31", "O 173 (Ga3) 2.61 -0.21 -0.03", "O 157 (Ga3) 2.65 -0.39 -0.20", "O 116 (Ga3) 2.67 0.09 0.19", "O 114 (Ga3) 2.89 0.07 0.19", "O 140 (Ga3) 2.94 -0.37 -0.27", "Ga 17 (5 O) 2.94 -0.04 -0.02", "O 95 (Ga3) 2.97 -0.14 -0.06", "O 137 (Ga3) 2.99 0.16 -0.17", "O 141 (Ga3) 3.22 0.70 0.06", "O 170 (Ga3) 3.32 0.27 -0.48", "Ga 40 (4 O) 3.45 -0.22 -0.35", "Ga 12 (4 O, was 5 O) 3.52 -0.22 -0.24", "Ga 35 (4 O, was 5 O) 3.53 -0.39 -0.13", "Ga 49 (5 O, was 4 O) 3.62 -0.15 -0.09", "Ga 0 (4 O) 3.66 0.27 -0.01", "Ga 39 (5 O) 3.80 -0.28 -0.16", "O 139 (Ga3) 3.81 -0.04 0.02", "O 136 (Ga3) 3.87 -0.37 -0.14"]}, "initial-state_shifts_in_r²SCAN_of_the_cell's_107_O": {"mean_change_from_the_perfect_film_of_the_13_within_4_Å_eV": -0.15, "greatest_eV": {"here": 0.78, "at_the_same_sites_in_the_perfect_film": 0.75}, "number_over_+0.8_eV": {"here": 0, "at_the_same_sites_in_the_perfect_film": 0}}, "rough_addition_to_the_shifts_beside_the_defect_if_it_were_alone,_with_no_background_or_free_carriers,_as_a_point_charge_in_the_film's_calculated_static_permittivity_eV": -0.23, "mean_seconds_for_one_hole_on_16_vCPUs,_with_the_last_two_starting_from_r²SCAN's_orbitals": {"the start in PBEsol": 346, "r²SCAN": 438, "LAK": 440, "HSE06": 2778}, "run_times": ["r²SCAN ground state, with core levels and field gradients, in VASP, 2 runs (180 atoms): 492 to 553 s each on 16 vCPUs (AMD EPYC, Intel Xeon).", "single points with a core hole in r²SCAN, then LAK, then HSE06, in VASP, 4 runs (180 atoms): 3,246 to 4,756 s each on 16 vCPUs (AMD EPYC, Intel Xeon).", "LAK ground state, with core levels and field gradients, in VASP (180 atoms): 868 s on 16 vCPUs (AMD EPYC).", "HSE06 ground state, with core levels and field gradients, in VASP (180 atoms): 3,667 s on 16 vCPUs (AMD EPYC)."]}